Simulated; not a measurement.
{"formula": "Ho4Ni10Ga21", "space_group": "C2/m", "property": "electric field gradients and quadrupole couplings", "method": {"name": "r²SCAN", "program": "our DFT code", "known_error": "In our tests on 74 crystals, 83 quadrupole couplings of various elements lay typically 10% from the measured ones, and within 25% four times in five, though small ones can be far off."}, "notes": ["The gradients are for atoms at rest. Vzz is the tensor's principal value of largest size. A coupling is the size of eQVzz/h, for the isotope's tabulated quadrupole moment Q (Stone, IAEA, INDC(NDS)-0833, 2021). A site's number counts its element's sites in the structure's order.", "In our tests on five metals of lanthanides with 4f in the core, each relaxed in both codes, our DFT code's and VASP's gradients at atoms other than the lanthanide and Pt differed by up to a quarter, and small ones and their asymmetries by more.", "Any hyperfine field from the 4f moments of Ho is left out.", "The remaining notes are on the crystal's structure and ground state.", "Ho is calculated as trivalent, with its 4f electrons held in the core, so their moment and levels are left out. Its PAW file is pslibrary's, regenerated with an added f projector that was set by agreement with VASP."], "caution": "Some of these results are doubtful; see the notes after them.", "values": {"sites": {"Ho1": {"Vzz_1e21_V_per_m2": null}, "Ho2": {"Vzz_1e21_V_per_m2": null}, "Ni1": {"Vzz_1e21_V_per_m2": -1.84, "asymmetry": 0.16, "isotope": "61Ni", "quadrupole_coupling_size_MHz": 7.22, "highest_NQR_line_MHz": 3.62}, "Ni2": {"Vzz_1e21_V_per_m2": -1.11, "asymmetry": 0.68, "isotope": "61Ni", "quadrupole_coupling_size_MHz": 4.36, "highest_NQR_line_MHz": 2.34}, "Ni3": {"Vzz_1e21_V_per_m2": -1.11, "asymmetry": 0.88, "isotope": "61Ni", "quadrupole_coupling_size_MHz": 4.35, "highest_NQR_line_MHz": 2.44}, "Ni4": {"Vzz_1e21_V_per_m2": -0.82, "asymmetry": 0.36, "isotope": "61Ni", "quadrupole_coupling_size_MHz": 3.21, "highest_NQR_line_MHz": 1.64}, "Ni5": {"Vzz_1e21_V_per_m2": -1.81, "asymmetry": 0.32, "isotope": "61Ni", "quadrupole_coupling_size_MHz": 7.1, "highest_NQR_line_MHz": 3.61}, "Ga1": {"Vzz_1e21_V_per_m2": 8.95, "asymmetry": 0.47, "Vzz_axis": "at 88° to its shortest bond (to Ni)", "isotope": "69Ga", "quadrupole_coupling_size_MHz": 37.0, "highest_NQR_line_MHz": 19.2}, "Ga2": {"Vzz_1e21_V_per_m2": -4.49, "asymmetry": 0.94, "Vzz_axis": "towards a neighbouring Ga", "isotope": "69Ga", "quadrupole_coupling_size_MHz": 18.6, "highest_NQR_line_MHz": 10.6}, "Ga3": {"Vzz_1e21_V_per_m2": -5.95, "asymmetry": 0.72, "Vzz_axis": "towards a neighbouring Ni", "isotope": "69Ga", "quadrupole_coupling_size_MHz": 24.6, "highest_NQR_line_MHz": 13.3}, "Ga4": {"Vzz_1e21_V_per_m2": 4.39, "asymmetry": 0.66, "Vzz_axis": "at 55° to its shortest bond (to Ni)", "isotope": "69Ga", "quadrupole_coupling_size_MHz": 18.2, "highest_NQR_line_MHz": 9.72}, "Ga5": {"Vzz_1e21_V_per_m2": 3.77, "asymmetry": 0.89, "Vzz_axis": "at 80° to its shortest bond (to Ni)", "isotope": "69Ga", "quadrupole_coupling_size_MHz": 15.6, "highest_NQR_line_MHz": 8.76}, "Ga6": {"Vzz_1e21_V_per_m2": 5.96, "asymmetry": 0.39, "Vzz_axis": "along a", "isotope": "69Ga", "quadrupole_coupling_size_MHz": 24.7, "highest_NQR_line_MHz": 12.6}, "Ga7": {"Vzz_1e21_V_per_m2": 6.92, "asymmetry": 0.28, "Vzz_axis": "at 89° to its shortest bond (to Ni)", "isotope": "69Ga", "quadrupole_coupling_size_MHz": 28.6, "highest_NQR_line_MHz": 14.5}, "Ga8": {"Vzz_1e21_V_per_m2": 2.7, "asymmetry": 0.46, "Vzz_axis": "along a", "isotope": "69Ga", "quadrupole_coupling_size_MHz": 11.2, "highest_NQR_line_MHz": 5.77}, "Ga9": {"Vzz_1e21_V_per_m2": -11.4, "asymmetry": 0.9, "Vzz_axis": "towards a neighbouring Ni", "isotope": "69Ga", "quadrupole_coupling_size_MHz": 47.3, "highest_NQR_line_MHz": 26.7}, "Ga10": {"Vzz_1e21_V_per_m2": 3.7, "asymmetry": 0.45, "Vzz_axis": "towards a neighbouring Ni", "isotope": "69Ga", "quadrupole_coupling_size_MHz": 15.3, "highest_NQR_line_MHz": 7.9}, "Ga11": {"Vzz_1e21_V_per_m2": -0.93, "asymmetry": 0.67, "Vzz_axis": "at 84° to its shortest bond (to Ni)", "isotope": "69Ga", "quadrupole_coupling_size_MHz": 3.84, "highest_NQR_line_MHz": 2.06}}}, "structure": {"cell": {"a": 20.704, "b": 4.036, "c": 15.295, "beta": 124.9}, "sites": [["Ho", "4i", 0.2707, 0, 0.6767], ["Ho", "4i", 0.3804, 0, 0.1674], ["Ni", "4i", 0.0017, 0, 0.6849], ["Ni", "4i", 0.1528, 0, 0.3888], ["Ni", "4i", 0.2505, 0, 0.8854], ["Ni", "4i", 0.3679, 0, 0.3966], ["Ni", "4i", 0.4758, 0, 0.8942], ["Ga", "2a", 0, 0, 0], ["Ga", "4i", 0.0395, 0, 0.8678], ["Ga", "4i", 0.1019, 0, 0.4982], ["Ga", "4i", 0.1138, 0, 0.2039], ["Ga", "4i", 0.1262, 0, 0.6941], ["Ga", "4i", 0.2029, 0, 0.0033], ["Ga", "4i", 0.2529, 0, 0.2064], ["Ga", "4i", 0.2992, 0, 0.4972], ["Ga", "4i", 0.3831, 0, 0.9477], ["Ga", "4i", 0.4352, 0, 0.705], ["Ga", "4i", 0.4941, 0, 0.4095]], "relaxed_in": "r²SCAN", "starting_structure": "a calculated one from the Materials Project"}, "ground_state": {"method": "r²SCAN", "program": "our DFT code", "energy_above_hull_meV_per_atom": 6, "magnetic_order_without_4f_moments": "none"}, "notes_on_the_results": {"notes": ["In 10²¹ V/m², Vzz comes out as +9.65 (asymmetry 0.57) at Ho1 and +12.8 (asymmetry 0.29) at Ho2. That isn't given as a value, since the 4f electrons are frozen as a round shell, which leaves out their own gradient.", "At Ga11, a coarser mesh of k-points changes the gradient by 13%.", "By Löwdin's projections, Ga1's p orbital along the axis of Vzz holds 0.64 electrons, and the two across it 0.83 each on average; Ga7's p orbital along the axis of Vzz holds 0.67 electrons, and the two across it 0.81 each on average; Ga9's p orbital along the axis of Vzz holds 0.83 electrons, and the two across it 0.60 each on average. These counts move charge from anions to cations, so they compare only between sites with like neighbours, and to about 0.03 electron. In our tests such counts followed large changes of a gradient, but not always those of about 10%.", "The gradient at Ni1, Ni2, Ni3, Ni4 and Ni5 is less sure than the known error says. In our repeats of gradients over 0.3 × 10²¹ V/m² that passed our other checks, our DFT code's and VASP's sizes differed by over a quarter at 17 of 48 sites of Ni and 12 of 44 of Ir, against 4% of all others.", "At Ni1, Ni2, Ni3, Ni4 and Ni5, a coarser mesh of k-points may change the gradient by up to a quarter, or by 0.04 × 10²¹ V/m² where it is small.", "Where the asymmetry is near 1, Vzz's sign and axis say little."]}, "run_times": {"this_property": ["Our DFT code, r²SCAN single point with electric field gradients, 2 runs (35 atoms): 45 s (120 k-points) and 80 s (225 k-points) on 16 vCPUs (AMD EPYC).", "Our DFT code, r²SCAN single point (35 atoms, 225 k-points): 89 s on 16 vCPUs (AMD EPYC).", "Together these used 57 vCPU-minutes."]}}